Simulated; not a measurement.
{"formula": "CuVO3", "space_group": "R-3", "property": "point defect", "of": {"defect": "Si on V's site"}, "method": {"name": "HSE06 supercell at one k-point, with the atoms held where r²SCAN left them after a search in PBEsol, and corrected for its size", "program": "VASP 6.6.1, with our DFT code for the band gap and the permittivities, and pydefect 0.10.1 for the correction", "known_error": "Only two deep acceptors' levels were checked, which were 0.06 and 0.13 eV deeper than measured."}, "notes": ["Charges from +1 to −1 were calculated, in a supercell of 80 atoms whose images lie 9.9 Å apart. There, at one mean-value k-point, away from Γ, VASP relaxed seven defect structures with PBEsol, and then, with r²SCAN, the best at each charge that the defect held. A relaxation stops, often at its first step in the second functional, once it is predicted to gain under 4 meV more in the first or 8 meV in the second, and that gain is counted. One that runs out of steps may have up to 50 meV left. The size correction (after Kumagai and Oba) uses a static permittivity of 17 to 46 by axis.", "The remaining notes are on the crystal's structure and ground state.", "r²SCAN puts Cu's and Ag's filled d levels too high, so such a compound's gap is typically 0.8 to 1.5 eV too narrow, and can close."], "caution": "Some of these results are doubtful; see the notes after them.", "values": {"stable_charges": null, "transition_levels": null}, "structure": {"cell": {"a": 4.929, "c": 14.059}, "sites": [["Cu", "6c", 0, 0, 0.1415], ["V", "6c", 0, 0, 0.3552], ["O", "18f", 0.0078, 0.37, 0.9237]], "relaxed_in": "r²SCAN", "starting_structure": "a calculated one from the Materials Project"}, "ground_state": {"method": "r²SCAN", "program": "our DFT code", "energy_above_hull_meV_per_atom": 0, "magnetic_order": "none"}, "notes_on_the_results": {"notes": ["VASP then ran HSE06 on three of the defect's structures and on the perfect cell, with the atoms held. Those are the states that were stable in r²SCAN or might become so, and the hybrid hasn't tested any other charge. The valence-band top is the perfect cell's highest level, moved by r²SCAN's step from its k-point to the true top, and the gap of 1.5 eV is HSE06's by our DFT code.", "Its levels in HSE06 aren't settled, since not every run finished soundly.", "Counting from the valence-band top, the study from r²SCAN's energies, in the same gap, has (0/−1) at 0.10 eV.", "These further numbers aren't settled. By HSE06's own states, at 0 and −1, (0/−1) lies 0.63 eV above the valence-band top."]}, "run_times": {"this_property": ["Our DFT code, r²SCAN single point (10 atoms, 98 k-points): 5 s on 4 vCPUs (AMD EPYC).", "Our DFT code, HSE06 single point with band energies (10 atoms, 196 k-points, bands at 6 k-points): 85 s on 16 vCPUs (AMD EPYC).", "Our DFT code, r²SCAN single point with band energies (10 atoms, 200 k-points, bands at 4 k-points): 5 s on 4 vCPUs (AMD EPYC).", "Our DFT code, r²SCAN DFPT Γ-point phonons, permittivity and Born charges with their ground state (10 atoms, 432 k-points, further k-points of its own for the field's response): 3.4 min on 4 vCPUs (Intel Xeon Platinum 8259CL).", "pydefect, finite-size charge corrections, 7 runs: 2 to 3 s each on 4 vCPUs, summing to 18 s.", "Its runs, timed or not, include those on the perfect crystal, and the semilocal search for the defect's structures."]}}